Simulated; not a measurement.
{"fragment": "H", "formula": "H", "covered_by": "Al*, 12 in the cell, or 12.8 a nm²", "face": "NiAl(110)", "about": "Part of a network of reactions for the thermal atomic layer deposition of NiAl on itself. The slab was cut from the crystal at rev-vdW-DF2's lattice (a = 2.881 Å), and is 6.2 Å thick, with its lowest 50% of atoms held and Al and Ni outermost. In rev-vdW-DF2 it had the lowest surface energy of 8 endings of 5 low-index faces that aren't polar, each in its smallest cell, at chemical potentials midway between those of the film's equilibria with its two neighbouring solids. In rev-vdW-DF2's tests of this slab with Cl, CO and an adatom, a finer k-mesh than the energies' moved an energy of adsorption by up to 0.02 eV (1.2%), a wider cell (where the site was the same) by 0.01 eV (1.1%), and more held layers by 0.04 eV (2.9%), where the percentages are of those energies' mean size.", "method": "Plane-wave PAW DFT in our DFT code. rev-vdW-DF2 made the structures and vibrations, from starts that learned potentials proposed, and r²SCAN+rVV10, optB88-vdW and RPBE are single points on those structures. optB88-vdW is close kin to rev-vdW-DF2, so their agreement shows little. RPBE has no dispersion, so it binds large fragments too weakly, to the slab and to each other. A star marks what is adsorbed. Energies are electronic, with no zero-point energy unless they say so. PET-MAD ran with D3 dispersion. The slab is Al32Ni32, with its lowest 32 atoms held, in a cell of 0.94 nm² by 25 Å, with a dipole correction. Its k-mesh is 2×2 shifted for structures and 3×3 for energies, which are extrapolated from a Gaussian smearing of 0.2 eV. Each energy had a search for lower electronic states. rev-vdW-DF2's also tested for a magnet, and the other methods have spin only where it found one. In a bond or a structure the slab's atoms are marked (s) and the layer's (l), and z is from the slab's highest atom under the layer alone. Atoms count as bonded within 1.22 times the sum of their covalent radii plus 0.1 Å, and hollows of different stacking aren't told apart. Wavenumbers are with the slab held still, so by the reduced mass the stretch of a bond to one of its atoms is too low, by up to about half where that atom is much the lighter. The layer is held still too, so the stretch of a heavy atom's bond to one of its light atoms can be several times too low. The layer serves as the surface. Its atoms stay near their places in the lowest arrangement found in which all touch the slab, and none of the slab's moves by over about 1.8 Å. Each energy is taken against that layer alone. Whatever the equation names is added to the whole layer. Whether such a layer would form, or last at a process's temperature, isn't tested here.", "the_layer_alone_in_rev-vdW-DF2": {"copies_by_their_bonds": {"Al to 2 Al and 2 Ni": 8, "Al to 2 Al": 4}, "contacts_of_bonding_length_between_copies": {"Al–Al": 24}}, "known_errors": ["Against 9 binding energies of H, O and small molecules on Ru, Rh and Ir, derived from measurements, the mean absolute error was 0.33 eV (29% of the mean size) in rev-vdW-DF2, 0.49 (43%) in r²SCAN+rVV10, 0.33 (29%) in optB88-vdW and 0.29 (25%) in RPBE. In rev-vdW-DF2, all of them were too strong. RPBE's error is mostly that of NH₃ and two alkanes, which it binds too weakly or not at all. In rev-vdW-DF2, 7 differences between them of over 0.2 eV (0.61 on average) were 25% off, and 100% had the right sign. So rev-vdW-DF2 missed our pass mark (0.2 eV and 25%, with differences under 50% off and 85% right in sign). Trends between faces are barely tested. No measured case had a halogen, a precursor or a large ligand, or was on Mo or a compound.", "That check is of clean faces. Among spectators only two values were checked, water's binding among O on Ru and CO's barrier to burning among O on Rh (with 0.44 of a layer, against the measured 0.5), and the mean absolute error was 0.18 eV (20% of the mean size) in rev-vdW-DF2, 0.33 (37%) in r²SCAN+rVV10, 0.18 (21%) in optB88-vdW and 0.27 (30%) in RPBE. These are too few for a pass.", "A lower arrangement may exist. A fragment that is no step's reactant has seldom had such a start.", "Of 161 random states and tops on covered faces, a search twice as long from another seed found one lower by over 0.1 eV for 29 (18%), by 1.12 eV at most, and only a higher one for 25. It found one for 1 of the 2 that had none.", "In 14 random cases with no spin in the narrower cells, VASP's r²SCAN+rVV10 gave the saddles' heights over their two ends within 0.008 eV of this program's on average (1.0% of their mean size), and 0.04 eV at worst."], "search": "The learned potential PET-MAD relaxed 32 starts. Another learned potential relaxed the lowest again, with more starts. DFT relaxed 3 of the proposed structures.", "reaction": "0.5 H2(g) → H*", "its_energy_eV": {"covered": {"rev-vdW-DF2": -0.09, "r²SCAN+rVV10": -0.15, "optB88-vdW": -0.11, "RPBE": 0.0, "range": "0.15 eV, of values near zero (0.06 eV without RPBE)", "signs": "too near zero to tell"}, "clean": {"rev-vdW-DF2": -0.31, "r²SCAN+rVV10": -0.45, "optB88-vdW": -0.25, "RPBE": -0.18}}, "rise_from_the_clean_face_eV": {"rev-vdW-DF2": 0.22, "r²SCAN+rVV10": 0.3, "optB88-vdW": 0.14, "RPBE": 0.18, "range": "0.16 eV, 76% of their mean size (0.16 eV without RPBE)", "signs": "agree"}, "in_rev-vdW-DF2": {"bonded": "H to 2 Al", "bonded_on_the_clean_face": "H to 1 Al and 2 Ni", "bonds_to_the_slab_Å": {"H1–Al(l)": [1.74, 1.77]}, "bader_charge_e": "not given, as its basins were doubtful", "work_function_eV": {"the_layer_alone": 4.4, "with_it": 4.43}, "wavenumbers_cm-1": "510 1096 1220", "structure_Å": "H1 0.00 0.00 3.34; Al(l) 0.09 -1.51 2.42; Al(l) -0.60 1.09 2.13"}, "run_times": ["a search for a fragment's layers with the learned potential PET-MAD (84 atoms): 852 s on 16 vCPUs (AMD EPYC).", "anneals by molecular dynamics, and relaxations with a learned potential, and not DFT (76 atoms): 113 s on one shared H100.", "relaxations with a learned potential, and not DFT, 2 runs (76 to 77 atoms): 1 to 5 s each on one shared H100.", "rev-vdW-DF2 relaxation of a slab in our DFT code, 8 runs (76 to 77 atoms): 21 to 85 s each on 16 vCPUs (AMD EPYC, Intel Xeon).", "rev-vdW-DF2 single point on a slab in our DFT code, with a search for lower electronic states, 4 runs (76 to 77 atoms): 26 to 169 s each on 16 vCPUs (AMD EPYC).", "a search for a fragment's poses with the learned potential PET-MAD (77 atoms): 41 s on 16 vCPUs (AMD EPYC).", "r²SCAN+rVV10 single point on a slab in our DFT code, with a search for lower electronic states, 2 runs (76 to 77 atoms): 73 to 98 s each on 16 vCPUs (AMD EPYC).", "optB88-vdW single point on a slab in our DFT code, with a search for lower electronic states, 2 runs (76 to 77 atoms): 30 to 43 s each on 16 vCPUs (AMD EPYC, Intel Xeon).", "RPBE single point on a slab in our DFT code, with a search for lower electronic states, 2 runs (76 to 77 atoms): 23 to 39 s each on 16 vCPUs (AMD EPYC).", "rev-vdW-DF2 force constants of an adsorbate by finite differences in our DFT code (77 atoms): 222 s on 16 vCPUs (Intel Xeon)."]}